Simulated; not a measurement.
{"material": "amorphous SiO₂/largely crystalline HfO₂ with an oxide layer of 50% V and 50% Y", "family": "dipole layers between amorphous silica and largely crystalline hafnia", "design": {"dopant": "V", "codopant": "Y", "share": 50}, "added_cations_1e14_per_cm2": {"V": 3.63, "Y": 3.63}, "method": "Learned potentials made this structure. NEP89 quenched the two films, and PET-MAD relaxed them, and then, with every mass set to 25 u, melted the middle of the stack at 5000 K, held it at 3200 K for 4.5 ps, cooled it to 1400 K in 9 ps and then to 100 K, and relaxed it. r²SCAN at 500 eV (PAW, Γ point, dipole correction) then relaxed it for up to 12 steps, towards 0.12 eV/Å. Atoms tagged 0 stayed where the potentials put them, and those tagged 2 moved as one body. The undoped stacks' and crystalline oxides' values were calculated beforehand in the DFT code, with the same PAW files. A threshold shift is the vacuum step of a blank, which is the same stack with a layer of HfO₂, less this stack's.", "check_against_measurements": "This method missed its check: for six elements, differences between mean shifts were 0.32 V off, where 0.25 was allowed and predicting no change gives 0.44. That supports a large change's direction, and not its size. The other quantities are unchecked. No measured shift was compared for V. Measured with Y alone, in other stacks: −0.14 V for 0.1 nm of its oxide, and −0.22 V for 0.7 nm (Zheng et al., IEEE Transactions on Electron Devices, 2022).", "limits": "There is no silicon channel, gate metal or fixed charge, and the layer was put at the interface by hand. The potentials have no explicit long-range electrostatics. PET-MAD's energies favour large dipoles more than r²SCAN's do, so it probably exaggerates differences between layers. The slab's free faces can set its gap. The melt's height is fixed by an assumed volume for each oxide, which the added thickness mostly repeats.", "note": "This is one small glass. Its step scatters from glass to glass by 0.6 to 1.2 V, depending on the layer, so only the mean of many is a prediction. A state's shares are as the DFT code divides it among the atoms, and another division would give other shares.", "zero_of_the_shifts": "The blank only adds HfO₂ to HfO₂, which should shift nothing, yet its vacuum step lies 0.26 ± 0.05 V from that of the stack with no layer, for an unknown cause. So the zero of these shifts is unsure by about that much, and those from the blank were mostly more negative than the measured ones. This layer's mean shift is negative from the blank and positive from the stack with no layer, so the calculation doesn't show which way it moves a threshold.", "threshold_shift_of_all_cells_V": {"mean": -0.261, "standard_error": 0.068, "cells": 127, "mean_from_the_stack_with_no_layer": 0.007}, "r2SCAN": {"vacuum_step_hafnia_less_silica_eV": -1.225, "slab_gap_eV": 2.321, "highest_filled_state_shares": {"O": 0.95, "Si": 0.0, "Hf": 0.05, "Y": 0.0, "V": 0.0}, "lowest_empty_state_shares": {"O": 0.28, "Si": 0.0, "Hf": 0.04, "Y": 0.01, "V": 0.67}, "threshold_shift_V": 0.135, "largest_force_left_eV_per_angstrom": 0.12, "dopants": {"V": {"effective_coordination_number": 3.84, "oxygen_bond_angstrom": 1.712, "share_of_its_oxygens_on_Si": 0.12, "share_of_its_oxygens_on_Hf": 0.75}, "Y": {"effective_coordination_number": 5.04, "oxygen_bond_angstrom": 2.235, "share_of_its_oxygens_on_Si": 0.32, "share_of_its_oxygens_on_Hf": 0.74}}, "Si_O_Si_bridges": 41, "oxygens_on_one_Si": 14, "O_O_bonds": 0}, "structure_from_the_learned_potentials": {"cell_angstrom": [10.5, 10.5, 30.0], "elements": "O O O Si O O Si Si O O O O O O Si O O Si Si O O O Si O O Si Si Si Si O O O Si Si O O O O O O O O O Si O Si O O O O O O Si Si Si O Si O Si O Si O O Si O Si Si O O O O O O O Hf Hf O O O Hf O O O Hf O Hf Hf O O O O Hf O Hf O O Hf O Hf O Hf O O Hf O Hf O O O O O O Hf O O O O Hf Hf Hf O O O O O Hf O Hf O O O Hf Hf Hf O O Hf O Hf O O O O O O O O O O Y O O O O O V O O Y Y O V V O O V Y O", "tags": "010101000100110001111001111100000010100001110011001100111000000011110011212111122111122221111111211112222122122221112211222111121211211221221121111111111111111111111111", "positions_angstrom": [[1.491, 1.993, 8.918], [3.671, 2.173, 10.529], [9.067, 2.102, 5.412], [4.734, 10.359, 13.271], [9.126, 8.83, 7.57], [4.371, 3.78, 12.619], [10.117, 4.784, 8.294], [3.852, 3.66, 6.581], [1.049, 8.034, 7.637], [5.021, 8.714, 10.175], [8.272, 7.332, 5.57], [5.706, 0.946, 8.139], [7.388, 2.128, 9.89], [0.203, 10.166, 9.07], [5.2, 6.271, 7.196], [8.322, 10.027, 5.375], [3.523, 3.583, 8.141], [0.741, 0.928, 9.884], [3.166, 3.258, 11.683], [2.425, 4.155, 10.498], [4.479, 8.072, 16.588], [2.605, 4.09, 5.669], [10.39, 8.672, 8.572], [5.471, 9.308, 14.249], [0.817, 6.16, 11.552], [6.213, 9.429, 10.999], [1.272, 1.989, 13.888], [4.076, 4.633, 16.928], [1.323, 4.971, 6.043], [8.034, 4.657, 5.766], [4.728, 7.453, 6.19], [4.507, 6.543, 8.643], [7.152, 0.854, 8.89], [3.943, 8.838, 6.486], [2.708, 7.578, 10.294], [4.949, 4.838, 6.491], [9.898, 4.932, 9.862], [9.481, 3.463, 7.59], [6.614, 1.457, 5.693], [8.233, 0.871, 7.671], [0.058, 4.29, 5.304], [7.215, 10.067, 9.869], [1.981, 2.746, 12.66], [3.945, 7.923, 9.312], [1.112, 4.947, 7.672], [1.286, 8.006, 6.024], [10.095, 1.867, 10.544], [3.357, 9.689, 12.759], [4.82, 10.1, 6.059], [6.773, 6.34, 7.457], [5.559, 5.256, 17.245], [10.06, 7.664, 9.801], [9.26, 3.594, 5.973], [5.319, 1.043, 6.549], [2.752, 2.96, 9.387], [2.882, 6.689, 12.91], [1.828, 10.026, 12.404], [9.29, 6.03, 7.654], [9.034, 8.709, 5.945], [0.013, 8.662, 5.296], [8.076, 6.075, 6.573], [2.578, 8.879, 5.636], [1.52, 6.485, 5.546], [8.101, 0.973, 6.048], [8.748, 6.379, 11.798], [1.976, 7.25, 11.692], [9.927, 6.327, 10.749], [7.25, 7.081, 15.308], [3.565, 8.89, 8.065], [4.25, 2.17, 6.153], [1.151, 0.402, 13.58], [6.828, 8.325, 11.951], [6.88, 5.38, 23.998], [0.354, 1.842, 22.03], [4.167, 5.617, 24.098], [2.427, 9.035, 20.119], [0.883, 4.877, 17.722], [6.65, 2.928, 18.405], [8.244, 5.874, 17.924], [4.284, 1.714, 24.137], [8.191, 0.265, 24.14], [5.751, 0.301, 16.725], [4.701, 3.279, 20.552], [8.997, 9.95, 20.431], [4.441, 1.319, 18.667], [6.949, 7.307, 23.311], [1.385, 3.573, 22.528], [5.246, 7.33, 24.53], [10.465, 3.497, 24.117], [10.28, 6.254, 19.568], [10.232, 8.854, 17.556], [6.375, 0.979, 18.508], [6.542, 8.638, 18.036], [3.037, 2.315, 19.684], [8.396, 1.071, 21.67], [10.321, 2.622, 14.219], [9.542, 9.087, 23.933], [2.225, 7.258, 18.296], [5.738, 4.396, 19.387], [1.159, 8.567, 12.26], [7.304, 5.311, 16.259], [8.008, 8.065, 24.704], [8.294, 6.19, 22.166], [9.158, 5.117, 23.691], [5.675, 1.964, 22.704], [8.352, 3.051, 14.049], [2.698, 2.124, 23.055], [4.878, 5.404, 22.283], [6.589, 10.21, 20.244], [2.313, 5.03, 23.534], [2.962, 0.006, 24.297], [8.467, 9.021, 22.222], [6.369, 3.886, 22.549], [0.441, 9.603, 20.398], [3.154, 9.287, 21.979], [2.035, 7.07, 20.856], [10.241, 6.777, 24.177], [4.157, 8.944, 23.767], [1.655, 5.529, 19.46], [2.018, 6.482, 14.683], [4.615, 3.664, 24.612], [5.475, 0.025, 24.257], [8.002, 3.304, 23.596], [6.239, 6.564, 19.822], [8.716, 3.906, 15.898], [8.366, 6.179, 20.125], [4.453, 3.221, 16.169], [9.369, 1.809, 23.474], [3.578, 4.556, 18.485], [0.19, 0.359, 24.084], [4.445, 8.583, 19.623], [5.188, 2.993, 14.269], [6.811, 0.124, 22.631], [6.335, 8.974, 15.959], [7.258, 4.337, 20.741], [2.861, 7.357, 23.993], [1.671, 0.228, 22.564], [2.051, 2.286, 15.272], [1.277, 6.834, 22.786], [5.782, 8.778, 22.364], [1.893, 3.862, 20.552], [0.09, 5.171, 22.142], [0.819, 8.803, 22.9], [6.811, 1.955, 14.419], [8.19, 8.15, 19.924], [8.22, 9.723, 15.898], [2.465, 0.662, 20.579], [6.675, 4.57, 14.307], [8.509, 0.35, 18.545], [7.148, 6.614, 13.026], [1.952, 8.209, 15.662], [5.621, 0.146, 11.942], [0.253, 5.983, 15.182], [2.699, 9.81, 17.858], [1.704, 0.337, 11.024], [9.349, 10.204, 17.091], [10.298, 0.941, 16.541], [4.285, 1.173, 14.139], [0.421, 3.077, 16.564], [10.208, 6.668, 17.248], [3.21, 5.457, 15.86], [2.91, 8.31, 17.104], [6.124, 8.378, 19.619], [8.378, 3.756, 12.122], [2.052, 2.238, 17.948], [8.547, 2.298, 11.221], [3.479, 1.157, 16.637], [8.39, 1.284, 12.473]]}, "structure_after_r2SCAN": {"cell_angstrom": [10.5, 10.5, 30.0], "elements": "O O O Si O O Si Si O O O O O O Si O O Si Si O O O Si O O Si Si Si Si O O O Si Si O O O O O O O O O Si O Si O O O O O O Si Si Si O Si O Si O Si O O Si O Si Si O O O O O O O Hf Hf O O O Hf O O O Hf O Hf Hf O O O O Hf O Hf O O Hf O Hf O Hf O O Hf O Hf O O O O O O Hf O O O O Hf Hf Hf O O O O O Hf O Hf O O O Hf Hf Hf O O Hf O Hf O O O O O O O O O O Y O O O O O V O O Y Y O V V O O V Y O", "tags": "010101000100110001111001111100000010100001110011001100111000000011110011212111122111122221111111211112222122122221112211222111121211211221221121111111111111111111111111", "positions_angstrom": [[1.491, 1.993, 8.918], [3.737, 2.098, 10.46], [9.067, 2.102, 5.412], [4.882, 10.395, 13.278], [9.126, 8.83, 7.57], [4.564, 3.706, 12.538], [10.117, 4.784, 8.294], [3.852, 3.66, 6.581], [1.049, 8.034, 7.637], [5.066, 8.73, 10.153], [8.272, 7.332, 5.57], [5.706, 0.946, 8.139], [7.386, 2.115, 9.909], [0.214, 10.171, 9.045], [5.2, 6.271, 7.196], [8.322, 10.027, 5.375], [3.523, 3.583, 8.141], [0.767, 0.902, 9.892], [3.326, 3.188, 11.646], [2.536, 4.113, 10.52], [4.713, 8.183, 16.607], [2.605, 4.09, 5.669], [10.39, 8.672, 8.572], [5.632, 9.326, 14.231], [0.932, 6.148, 11.513], [6.272, 9.43, 10.96], [1.419, 1.982, 13.884], [4.295, 4.776, 16.911], [1.323, 4.971, 6.043], [8.034, 4.657, 5.766], [4.728, 7.453, 6.19], [4.507, 6.543, 8.643], [7.152, 0.854, 8.89], [3.943, 8.838, 6.486], [2.746, 7.641, 10.299], [4.949, 4.838, 6.491], [9.937, 4.945, 9.866], [9.481, 3.463, 7.59], [6.614, 1.457, 5.693], [8.233, 0.871, 7.671], [0.058, 4.29, 5.304], [7.271, 10.048, 9.826], [2.172, 2.648, 12.636], [3.979, 7.939, 9.306], [1.112, 4.947, 7.672], [1.286, 8.006, 6.024], [10.115, 1.834, 10.55], [3.476, 9.77, 12.779], [4.82, 10.1, 6.059], [6.773, 6.34, 7.457], [5.805, 5.326, 17.225], [10.093, 7.679, 9.823], [9.26, 3.594, 5.973], [5.319, 1.043, 6.549], [2.779, 2.928, 9.382], [3.075, 6.606, 12.842], [1.924, 10.008, 12.445], [9.29, 6.03, 7.654], [9.034, 8.709, 5.945], [0.013, 8.662, 5.296], [8.076, 6.075, 6.573], [2.578, 8.879, 5.636], [1.52, 6.485, 5.546], [8.101, 0.973, 6.048], [8.896, 6.38, 11.878], [2.099, 7.213, 11.704], [10.017, 6.331, 10.763], [7.468, 7.199, 15.316], [3.565, 8.89, 8.065], [4.25, 2.17, 6.153], [1.242, 0.389, 13.618], [6.92, 8.32, 11.876], [7.082, 5.496, 23.983], [0.557, 1.961, 22.014], [4.37, 5.733, 24.083], [2.636, 9.149, 20.108], [1.103, 4.987, 17.743], [6.9, 2.993, 18.388], [8.471, 5.968, 17.914], [4.487, 1.83, 24.122], [8.394, 0.382, 24.125], [5.953, 0.405, 16.7], [4.942, 3.39, 20.508], [9.209, 10.052, 20.427], [4.658, 1.427, 18.652], [7.152, 7.424, 23.297], [1.588, 3.689, 22.514], [5.449, 7.446, 24.516], [10.668, 3.613, 24.102], [10.518, 6.378, 19.556], [10.486, 8.994, 17.5], [6.581, 1.059, 18.493], [6.755, 8.739, 18.019], [3.253, 2.425, 19.671], [8.597, 1.186, 21.651], [10.489, 2.678, 14.158], [9.745, 9.204, 23.918], [2.423, 7.382, 18.277], [5.998, 4.487, 19.358], [1.332, 8.5, 12.417], [7.541, 5.431, 16.244], [8.211, 8.182, 24.69], [8.498, 6.306, 22.152], [9.361, 5.233, 23.677], [5.878, 2.08, 22.69], [8.532, 3.139, 14.044], [2.901, 2.24, 23.041], [5.081, 5.52, 22.268], [6.795, 10.301, 20.232], [2.516, 5.146, 23.52], [3.165, 0.122, 24.282], [8.67, 9.137, 22.208], [6.572, 4.002, 22.535], [0.651, 9.723, 20.395], [3.352, 9.404, 21.961], [2.259, 7.18, 20.844], [10.444, 6.893, 24.163], [4.36, 9.06, 23.752], [1.912, 5.641, 19.461], [2.258, 6.646, 14.666], [4.818, 3.78, 24.597], [5.678, 0.141, 24.243], [8.206, 3.42, 23.581], [6.468, 6.677, 19.798], [8.956, 4.055, 15.828], [8.612, 6.288, 20.123], [4.6, 3.356, 16.132], [9.572, 1.925, 23.46], [3.799, 4.713, 18.464], [0.393, 0.476, 24.07], [4.66, 8.668, 19.605], [5.373, 3.073, 14.262], [7.014, 0.24, 22.617], [6.545, 9.106, 15.955], [7.482, 4.452, 20.724], [3.064, 7.474, 23.978], [1.874, 0.344, 22.549], [2.216, 2.316, 15.246], [1.48, 6.951, 22.771], [5.985, 8.894, 22.349], [2.137, 3.974, 20.549], [0.285, 5.284, 22.118], [1.022, 8.92, 22.886], [7.006, 2.071, 14.518], [8.425, 8.252, 19.897], [8.431, 9.867, 15.882], [2.682, 0.775, 20.554], [6.828, 4.671, 14.293], [8.715, 0.414, 18.531], [7.276, 6.71, 13.062], [2.212, 8.38, 15.634], [5.734, 0.152, 11.921], [0.553, 6.054, 15.228], [2.924, 9.933, 17.853], [1.7, 0.254, 11.035], [9.57, 10.335, 17.07], [10.472, 1.127, 16.565], [4.51, 1.224, 14.156], [0.656, 3.248, 16.528], [10.445, 6.787, 17.276], [3.463, 5.655, 15.853], [3.139, 8.432, 17.102], [6.338, 8.473, 19.609], [8.455, 3.756, 12.087], [2.283, 2.384, 17.931], [8.57, 2.276, 11.221], [3.678, 1.265, 16.639], [8.431, 1.286, 12.494]]}, "run_times": ["melt and quench of 2 cells with the learned potential PET-MAD, 64 runs (168 atoms): 2,280 to 5,525 s each on 4 vCPUs (AMD EPYC, Intel Xeon).", "r²SCAN relaxation, 128 runs (168 atoms): 89 to 735 s each on 16 vCPUs (AMD EPYC, Intel Xeon).", "HSE06 single point, 4 runs (168 atoms): 454 to 712 s each on 16 vCPUs (AMD EPYC)."]}